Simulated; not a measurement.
{"formula": "GdNiGe3", "space_group": "Cmmm", "property": "surface energy and work function", "of": {"face": "(0 0 1)", "terminations": ["GdGe, with NiGe2 at 2.05 Å beneath it as cut", "NiGe2, with GdGe at 2.05 Å beneath it as cut"]}, "method": {"name": "r²SCAN on a slab", "program": "dft", "known_error": "In our r²SCAN tests on four faces of Fe and Ni, work functions were 0.25 to 1.0 eV too low, and Fe's mean surface energy matched measurement; other magnets' are untested."}, "notes": ["The slab was started in the crystal's magnetic order, and no other was tried at the face.", "The surface stress is rough: in our test on one face of a metal, it went from 0.8 to 1.9 N/m with the mesh and the thickness.", "The moments are sizes, for each element's outermost atoms, however deep those lie. Each is within a sphere whose radius is about 0.4 of its atom's shortest bond, so a change in that bond at the face changes the value by that alone.", "The cut breaks 18.2 Gd–Ge (3.07 to 3.22 Å), 9.1 Gd–Ni (3.16 Å) and 4.5 Ni–Ge (2.34 Å) bonds per nm², for the two new faces together.", "The slab's two sides differ, so its energy and stress are their means, and any pair of numbers is in the order of the terminations.", "The slab is bare and stoichiometric. A learned potential (PET-OMat, with Tb for Gd) chose its cut and starting positions, from which r²SCAN relaxed it, with its middle held. A reconstruction may have been missed, and no other thickness was tried.", "The remaining notes are on the crystal's structure and ground state.", "r²SCAN can choose the wrong magnetic order in a metal."], "values": {"mean_surface_energy_J_per_m2": 1.41, "work_function_eV": [3.64, 5.05], "mean_tensile_surface_stress_averaged_over_directions_N_per_m": 1.5, "outer_atoms_move_out_from_slab_middle_A": [{"Gd": -0.07, "Ge": 0.08}, {"Ni": -0.15, "Ge": {"least": 0.09, "greatest": 0.19}}], "moment_within_spheres_of_topmost_atoms_μB": [{"Gd": 7.12}, {"Gd": 7.08}], "their_moment_within_spheres_in_the_crystal_μB": [{"Gd": 7.1}, {"Gd": 7.1}]}, "structure": {"cell": {"a": 4.088, "b": 21.544, "c": 4.104}, "sites": [["Gd", "4i", 0, 0.1685, 0], ["Ni", "4j", 0, 0.3904, 0.5], ["Ge", "4i", 0, 0.4429, 0], ["Ge", "4j", 0, 0.0572, 0.5], ["Ge", "4j", 0, 0.2838, 0.5]], "relaxed_in": "r²SCAN", "starting_structure": "a calculated one from the Materials Project", "slab": {"atoms": 30, "thickness_A": 12.3, "surface_cell": {"a": 4.09, "b": 10.96, "gamma": 79.3}}}, "ground_state": {"method": "r²SCAN", "program": "dft", "energy_above_hull_meV_per_atom": 0, "magnetic_order": "antiferromagnetic"}, "run_times": {"this_property": ["The learned potential PET-OMat, first guess at the structure, which DFT may not use (10 atoms): 13 s on 4 vCPUs (Intel Xeon).", "The learned potential PET-OMat, screening and relaxations of candidate slabs, 3 runs (at most 96 atoms): from 41 s (1 face) to 4.9 min (14 faces) on 16 vCPUs (AMD EPYC), summing to 6.7 min.", "r²SCAN relaxation in a fixed cell, 3 runs (spin-polarised, cell with vacuum): from 62 s (10 atoms, 81 k-points, 11 steps) to 5.7 min (40 atoms, 28 k-points, 6 steps) on 16 vCPUs (AMD EPYC), summing to 12 min.", "r²SCAN single point, 6 runs (spin-polarised): from 39 s (10 atoms, 196 k-points, cell with vacuum) to 5.9 min (30 atoms, 70 k-points, cell with vacuum) on 16 vCPUs, summing to 16 min.", "Together these used 9.1 vCPU-hours.", "These runs were for 3 cuts of its faces together."]}}